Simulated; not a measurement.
{"formula": "BaHo2CuO5", "space_group": "Pnma", "property": "orbital make-up of the electronic states", "method": {"name": "r²SCAN+U (U = 3 eV on Cu), with Löwdin's projections of the states", "program": "our DFT code", "known_error": "In our tests on eleven compounds of Cr to Ni, VASP's U, which acts on other orbitals than our DFT code's, gave the d states 1 to 9 points more of the valence edge, in one made the lowest empty state another band's, and moved the d states' centre up by up to 0.4 eV and the anion's p down by up to 0.6 in the five where those were compared, while another choice of orbitals often changes a share by 10 to 60% of itself."}, "notes": ["Our DFT code projects the states on free atoms' orbitals, made orthogonal by Löwdin's method, and our own script averages over energy, so counts and shares are approximate.", "A shell's centre is the mean energy of the middle 80% of its filled states, over all its element's atoms, and its marks are the means around their 10% and 90% points. Its count includes its share of the bonds, so a formally empty shell has one too.", "What a shell has below the lowest energy that is counted, as in the 2s bands of N, O and F, is left out, so its count can be short.", "Energies are from the valence-band top, and states are counted down to −12 eV, or −17 for Ba 5p. A shell may have gaps between its marks, so its centre is a mean and needn't be a level. Weight in a distant band can pull a mark far out, and the centre too.", "The U lowers the filled states of the shell that it acts on and raises the empty ones, so these figures depend on its size.", "The shares of the highest filled and the lowest empty state are means over any states that are degenerate with them. Those within 0.3 eV can differ, since a flatter band nearby can outweigh that state.", "The rest of the states lies in shells that aren't named, such as most elements' outer s, or in no orbital, as between the atoms. Most metals' empty p shells aren't projected on, so their neighbours' counts and shares take in part of that weight.", "The empty d shell of Ba is projected on for the shares, and not for the counts.", "The d shells of Ba and Ho are wide enough to take in part of the neighbours' states, so their weight in the filled states can be too high.", "These states are calculated without spin–orbit coupling, which would split Ba 5p.", "The remaining notes are on the crystal's structure and ground state.", "Ho is calculated as trivalent, with its 4f electrons held in the core, so their moment and levels are left out. Its PAW file is pslibrary's, regenerated with an added f projector that was set by agreement with VASP.", "In our tests on ten oxides and oxychlorides of divalent Cu, the gap in r²SCAN with a U missed measured ones by 0.4 eV on average, and was from 1.0 too narrow to 0.4 too wide.", "r²SCAN+U can choose the wrong magnetic order, or give one to a crystal that really has none."], "caution": "The crystal's structure or ground state is in some doubt; see the notes after the results.", "values": {"filled_shells": {"Ba 5p": {"electrons_per_atom": 5.9, "centre_eV": -10.95, "lower_mark_eV": -11.2, "upper_mark_eV": -9.9}, "Ho 5d": {"electrons_per_atom": 1.3, "centre_eV": -2.71, "lower_mark_eV": -4.8, "upper_mark_eV": -1.1}, "Cu 3d": {"electrons_per_atom": 9.2, "centre_eV": -3.52, "lower_mark_eV": -5.0, "upper_mark_eV": -1.1}, "O 2p": {"electrons_per_atom": 5.1, "centre_eV": -1.95, "lower_mark_eV": -4.1, "upper_mark_eV": -0.4}}, "shares_within_0.3_eV_of_the_valence_band_top_percent": {"O 2p": 76, "Cu 3d": 17, "Ho 5d": 3, "Ba 5d": 1, "the rest": 4}, "shares_within_0.3_eV_of_the_conduction_band_bottom_percent": {"Cu 3d": 59, "O 2p": 32, "Ho 5d": 3, "the rest": 5}, "shares_of_the_highest_filled_state_percent": {"O 2p": 76, "Cu 3d": 17, "Ho 5d": 3, "Ba 5d": 1, "the rest": 3}, "shares_of_the_lowest_empty_state_percent": {"Cu 3d": 60, "O 2p": 29, "Ho 5d": 4, "the rest": 6}}, "structure": {"cell": {"a": 12.109, "b": 5.638, "c": 7.105}, "sites": [["Ba", "4c", 0.0954, 0.25, 0.0698], ["Ho", "4c", 0.2119, 0.25, 0.616], ["Ho", "4c", 0.426, 0.25, 0.8972], ["Cu", "4c", 0.3399, 0.25, 0.286], ["O", "4c", 0.3995, 0.25, 0.5827], ["O", "8d", 0.0677, 0.5059, 0.6635], ["O", "8d", 0.2275, 0.0037, 0.3569]], "relaxed_in": "r²SCAN+U (U = 3 eV on Cu)", "starting_structure": "a measured one from the Crystallography Open Database"}, "ground_state": {"method": "r²SCAN+U", "program": "our DFT code", "energy_above_hull_meV_per_atom": 0, "magnetic_order_without_4f_moments": "antiferromagnetic"}, "notes_on_the_results": {"notes": ["The highest energy at which Ba 5p holds most of the states is −10.60 eV, and the next band begins 4.90 eV above that.", "The remaining notes are on the crystal's structure and ground state.", "The electrons with a U may settle in several states, and this is the lowest that a search found in this cell."]}, "run_times": {"this_property": ["Our DFT code, r²SCAN+U single point with density of states, 2 runs (72 atoms, 3×3×3 k-mesh, 245-point k-mesh for the density of states, spin-polarised): 15 to 17 min each on 16 vCPUs (AMD EPYC).", "Of these, the runs added for the analysis of the shells (methods run: r²SCAN+U) used 3.9 vCPU-hours.", "Of these, the runs added for the analysis of the band edges (methods run: r²SCAN+U) used 4.6 vCPU-hours.", "A calculation may also rest on runs that weren't added for it."]}}